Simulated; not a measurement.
{"formula": "BiFeO3", "space_group": "Pnma", "property": "magnetic ordering temperature, exchange couplings and magnons", "method": {"name": "r²SCAN linear response, with a classical Monte Carlo", "program": "The DFT code and UppASD 6.0.2"}, "notes": ["The spins are turned slightly, with all the electrons free to relax, and the energy is mapped on E = −Σ J e·e over pairs of unit vectors, so a positive J favours parallel spins.", "The magnons are from linear spin-wave theory without anisotropy.", "The response leaves out the U with which the crystal was relaxed.", "The Curie–Weiss temperature is much rougher than an ordering temperature, and can have the wrong sign where couplings compete.", "A coupling's neighbours are the number of such pairs that an atom of its first site has, on average.", "With the same couplings, quantum spins S would have mean-field and Curie–Weiss temperatures (S + 1)/S times as large as these classical ones.", "The values leave out spin–orbit coupling.", "The remaining notes are on the crystal's structure and ground state.", "A real form can lie above another if it is made at high pressure or temperature. DFT can also misrank two forms, as r²SCAN puts rutile above anatase, and hcp Co above bcc.", "In our tests on oxides, the gap in r²SCAN with a U missed measured ones by 0.5 eV on average, and was about as often too wide as too narrow.", "With spin–orbit coupling a gap in r²SCAN+U is usually too narrow, so it needn't be nearer the real one than the gap without.", "r²SCAN+U can choose the wrong magnetic order, or give one to a crystal that really has none."], "structure": {"cell": {"a": 5.663, "b": 7.81, "c": 5.437}, "sites": [["Bi", "4c", 0.0484, 0.25, 0.4916], ["Fe", "4a", 0, 0, 0], ["O", "4c", 0.4719, 0.25, 0.5961], ["O", "8d", 0.1989, 0.5462, 0.6946]], "relaxed_in": "r²SCAN+U (U = 2.5 eV on Fe)", "starting_structure": "a calculated one from the Materials Project"}, "values": {"neel_temperature_K": 550, "mean_field_temperature_K": 746, "curie_weiss_temperature_K": -708, "model_keeps_the_order": true, "magnon_bandwidth_meV": 85, "fastest_magnon_speed_km_per_s": 29, "mean_spins_with_what_they_induce_μB": {"Fe": 4.76}, "chief_couplings": [{"pair": "Fe–Fe", "distance_Å": 3.91, "neighbours": 2, "spins": "opposed", "J_meV": -30.7}, {"pair": "Fe–Fe", "distance_Å": 3.93, "neighbours": 4, "spins": "opposed", "J_meV": -31.5}, {"pair": "Fe–Fe", "distance_Å": 7.85, "neighbours": 4, "spins": "parallel", "J_meV": 1.0}]}, "measured": ["Measured on BiFeO3 (R3c): Néel temperature 370 °C, or 643 K (G-type).", "Measured on BiFeO3 (rhombohedrally distorted perovskite, R3c): Néel temperature 370 °C.", "Measured on FeBiO3 (R3c): highest magnon energy 72.5 meV (at 5 K, by inelastic neutron scattering, on co-aligned single crystals)."], "ground_state": {"method": "r²SCAN+U", "program": "dft", "energy_above_hull_meV_per_atom": 23, "magnetic_order": "antiferromagnetic"}, "notes_on_the_results": {"notes": ["In this calculation it is an insulator.", "All of one atom's couplings add up to: Fe +193 meV. In such a sum each counts as positive where it favours this order. The model fades them out between 7 and 14 Å, and each sum is of the faded ones, though the chief couplings are given whole. In the model, parallel spins lie 188 meV per spin above this order, with the structure held.", "In the model this order is stable against every small turn, so no spiral, canting or other order lies lower.", "The response is on a k-mesh of 90 points, with a smearing of 0.05 eV.", "For Cr, Mn, Fe and Ni, r²SCAN's couplings are usually too strong (judging by Alaei et al., arXiv:2504.15764). Classical spins order too low, which partly hides that in the temperature.", "The remaining notes are on the crystal's structure and ground state.", "Another structure of this formula, a measured one (COD 2102909) in space group R3c, lies 19 meV per atom below the crystal."]}, "run_times": {"this_property": ["r²SCAN single point (20 atoms, 72 k-points, spin-polarised, light settings): 8 s on 16 vCPUs (AMD EPYC).", "r²SCAN single point with exchange couplings (20 atoms, 90 k-points, spin-polarised): 1.9 min on 16 vCPUs (Intel Xeon).", "UppASD, classical Heisenberg Monte Carlo temperature scan with the model's ground state and spin waves (4 spins and 364 couplings per cell, supercells of some thousands of spins): 2.4 min on 2 vCPUs (AMD EPYC).", "Together these used 38 vCPU-minutes."]}}